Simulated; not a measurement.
{"formula": "Sr2FeSbO6", "space_group": "P-1", "property": "altermagnetism and spin splitting", "method": {"name": "r²SCAN+U (U = 2.5 eV on Fe)", "program": "dft", "known_error": "Its classing of a given order agreed with a second analysis for all 137 antiferromagnets in our tests, so it is as sure as the calculated order and structure."}, "notes": ["These values belong to the calculated collinear order, which may well not be the real one, and another order would have others.", "The values leave out spin–orbit coupling.", "The remaining notes are on the crystal's structure and ground state.", "The crystal's structure is within 0.1 Å of space group C2/m.", "In our tests on oxides, the gap in r²SCAN with a U missed measured ones by 0.5 eV on average, and was about as often too wide as too narrow.", "r²SCAN+U can choose the wrong magnetic order, or give one to a crystal that really has none."], "structure": {"cell": {"a": 5.601, "b": 5.602, "c": 5.603, "alpha": 89.69, "beta": 60.04, "gamma": 60.01}, "sites": [["Sr", "2i", 0.4976, 0.7527, 0.2524], ["Fe", "1a", 0, 0, 0], ["Sb", "1g", 0, 0.5, 0.5], ["O", "2i", 0.0017, 0.7751, 0.7185], ["O", "2i", 0.0483, 0.6964, 0.2009], ["O", "2i", 0.4956, 0.2267, 0.2776]], "relaxed_in": "r²SCAN+U (U = 2.5 eV on Fe)", "starting_structure": "a calculated one from the Alexandria database"}, "values": {"is_altermagnet": false, "largest_spin_moment_within_a_sphere_μB": 4.01}, "ground_state": {"method": "r²SCAN+U", "program": "dft", "energy_above_hull_meV_per_atom": 0, "magnetic_order": "antiferromagnetic"}, "notes_on_the_results": {"notes": ["In the calculated order, spins are opposed in 3/5 of the Fe–Fe pairs at 5.60 Å and in all at 5.64 Å. The real crystal's pattern can be another.", "It isn't an altermagnet, since a translation takes one spin's atoms to the other's, which makes the two spins' bands the same at every k-point. None of the orders that were searched is one.", "The remaining notes are on the crystal's structure and ground state.", "The crystal's relaxation began in space group R-3 with 10 atoms in the primitive cell, and didn't keep that symmetry."]}}